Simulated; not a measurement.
{"formula": "Co2VIn", "space_group": "P4/mmm", "property": "relaxed structure and formation energy", "method": {"name": "r²SCAN", "program": "dft", "known_error": "On magnetic metals in our tests, it missed measured formation enthalpies by 0.08 eV per atom and volumes by 2% on average. Its competing phases and elements may have used any of our builds. Put on one zero, their energies agreed within 0.13 meV per atom in nine of ten, but about one magnetic run in fifty ended in another state."}, "notes": ["The hull is built from a list of measured and predicted phases of these elements, in the same method. Most of those were relaxed by a learned potential and then loosely by DFT, which in a few left the potential's cell as it was.", "In our tests the cohesive energies of 22 transition metals missed by 0.4 eV per atom on average, and a compound carries its elements' errors in proportion.", "The states at the Fermi level are averaged over about 0.1 eV.", "r²SCAN puts the magnetic metals Cr, Fe and Co too low in energy beside many of their compounds, so one that has been made can seem unstable, most of all where that element is among its competing phases. In our tests, the formation energies of CoSb, Co₂P, Zr₂Co, HfCo₂, FeGe, FeSi and Cr₃Si lay about 0.1 to 0.2 eV per atom above measured ones, but those of Pt's alloys with Cr or Fe (CrPt₃, FePt, FePt₃ and Fe₃Pt) lay about as far below.", "r²SCAN can give a metal moments that are too large, or that the real one lacks, and can choose the wrong order."], "structure": {"cell": {"a": 3, "c": 6.039}, "sites": [["Co", "2g", 0, 0, 0.2134], ["V", "1c", 0.5, 0.5, 0], ["In", "1d", 0.5, 0.5, 0.5]], "relaxed_in": "r²SCAN", "before_relaxation": {"source": "a guess, made by putting other elements into a known structure and scaling its cell", "space_group": "P4/mmm", "cell": {"a": 2.823, "c": 6.778}, "sites": [["Co", "2g", 0, 0, 0.2772], ["V", "1c", 0.5, 0.5, 0], ["In", "1d", 0.5, 0.5, 0.5]]}}, "values": {"formation_energy_eV_per_atom": -0.06, "energy_above_hull_meV_per_atom": 24, "cohesive_energy_eV_per_atom": 4.19, "band_gap_eV": 0.0, "states_at_fermi_level_per_eV_per_atom": 0.5, "unenhanced_sommerfeld_coefficient_mJ_per_K2_per_mol_of_atoms": 1.18, "density_g_per_cm3": 8.66, "volume_Å3_per_atom": 13.59, "magnetic_order": "ferrimagnetic", "kind_of_order_is_decided_in_this_method": true, "net_moment_μB_per_formula_unit": 0.3, "dimensions_of_bonding": 3, "is_polar": false, "nearest_neighbours_Å": {"Co–V": 2.48, "Co–In": 2.74}, "neighbours": {"Co": "4 V at 2.48 Å, 5 Co (1 at 2.58 and 4 at 3.00 Å) and 4 In at 2.74 Å", "V": "8 Co at 2.48 Å, 4 V at 3.00 Å and 2 In at 3.02 Å", "In": "8 Co at 2.74 Å, 4 In at 3.00 Å and 2 V at 3.02 Å"}, "lowest_mixture_of_other_formulas": [{"formula": "V2In5", "space_group": "P4/mbm", "share_of_atoms": 0.35, "formation_energy_eV_per_atom": -0.106, "structure_is_by_analogy": true}, {"formula": "Co", "share_of_atoms": 0.35}, {"formula": "VCo", "space_group": "Pm-3m", "share_of_atoms": 0.3, "formation_energy_eV_per_atom": -0.155, "structure_is_from": "the Materials Project"}], "energy_above_that_mixture_meV_per_atom": 24}, "notes_on_the_results": {"notes": ["DFT reaches this structure both by itself and after a learned potential has taken the relaxation's first steps. No distortion of lower symmetry was looked for, except any that an order of spins or orbitals brings, so the crystal may be unstable against one.", "The formation energy is relative to ferromagnetic fcc Co (lower in r²SCAN than its usual form), bcc V and tetragonal In.", "Another structure of this formula, one built by analogy with a form of Co₂VAl, in space group Fm-3m, lies 48 meV per atom above the crystal."]}, "run_times": {"relaxation_and_ground_state": ["The learned potential PET-OMat, first guess at the structure, which DFT may not use (4 atoms): 10 s on 4 vCPUs (AMD EPYC).", "r²SCAN single point, 23 runs: from 4 s (4 atoms, 784 k-points, light settings) to 43 s (8 atoms, 400 k-points, spin-polarised, light settings) on 4 vCPUs (Intel Xeon), summing to 5.5 min.", "r²SCAN relaxation, 3 runs (4 atoms, spin-polarised): from 12 s (256 k-points, 7 steps) to 20 s (294 k-points, 3 steps) on 4 vCPUs (Intel Xeon), summing to 46 s.", "r²SCAN relaxation, 2 runs (spin-polarised): 8 s (8 atoms, 324 k-points, 5 steps) and 12 s (4 atoms, 3,872 k-points, 4 steps) on 16 vCPUs (Intel Xeon).", "r²SCAN relaxation (8 atoms, 400 k-points, spin-polarised, 9 steps): 93 s on 16 vCPUs (Intel Xeon).", "r²SCAN single point with band energies (8 atoms, 768 k-points, bands at 207 k-points, spin-polarised): 37 s on 16 vCPUs (Intel Xeon).", "Together these used 66 vCPU-minutes."]}}